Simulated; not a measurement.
{"formula": "CoNi2Zn4", "space_group": "I4/mmm", "property": "Bader charges", "method": {"name": "r²SCAN, with Bader's analysis of the density", "program": "our DFT code", "known_error": "In our tests on over 100 crystals, our DFT code's and VASP's mean charges of an element differed by 0.01 e in the median, and by about 0.3 e at most, in perchlorates, where our DFT code's match a calculation with all the electrons."}, "notes": ["A Bader charge is not an oxidation state: in a salt it's usually smaller, and in an alloy it also counts how the atoms share the space.", "Our own script averages the atoms' charges, and gives any maximum of the density on a bond between two like atoms of a non-metal or metalloid to those atoms.", "Electrons between the atoms, as in an electride, count as an atom's unless the density has a maximum there.", "The remaining notes are on the crystal's structure and ground state.", "r²SCAN puts the magnetic metals Cr, Fe and Co too low in energy beside many of their compounds, so one that has been made can seem unstable, most of all where that element is among its competing phases."], "caution": "The crystal's structure or ground state is in some doubt; see the notes after the results.", "values": {"mean_charges_e": {"Co": -0.21, "Ni": -0.28, "Zn": 0.19}, "mean_basin_volumes_Å3": {"Co": 12.7, "Ni": 12.7, "Zn": 13.0}}, "structure": {"cell": {"a": 5.606, "c": 5.725}, "sites": [["Co", "2a", 0, 0, 0], ["Ni", "4c", 0, 0.5, 0], ["Zn", "8f", 0.25, 0.25, 0.25]], "relaxed_in": "r²SCAN", "starting_structure": "a calculated one from the Alexandria database"}, "ground_state": {"method": "r²SCAN", "program": "our DFT code", "energy_above_hull_meV_per_atom": 93, "magnetic_order": "antiferromagnetic"}, "notes_on_the_results": {"notes": ["The remaining notes are on the crystal's structure and ground state.", "Only some starts reach its moments, and DFT often gives such a metal moments that the real one lacks, so this one's may not be real."]}, "run_times": {"this_property": ["Our DFT code, r²SCAN single point with Bader charges (14 atoms, 500 k-points, spin-polarised): 44 s on 16 vCPUs (AMD EPYC)."]}}